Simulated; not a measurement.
{"formula": "RhPt4", "space_group": "I4/m", "property": "electric field gradients and quadrupole couplings", "method": {"name": "r²SCAN", "program": "dft", "known_error": "These runs use the DFT code's usual PAW data, as the ground state did."}, "notes": ["The gradients are for atoms at rest. Vzz is the tensor's principal value of largest size.", "Spin–orbit coupling is left out, which can move the gradients at and beside Pt. In our tests it moved some heavy elements' by next to nothing, and Bi's in Bi₂Se₃ by over half.", "We haven't compared a gradient at Pt with measurement, so the known error doesn't cover it.", "The gradients are those of the magnetic state, whose order, uneven filling of the orbitals or slight distortion can give a site a gradient or an asymmetry that the structure's symmetry forbids. Where it makes a site's atoms differ, the largest is given.", "The remaining notes are on the crystal's structure and ground state.", "The magnetic orders were compared without spin–orbit coupling, which is strong on Rh, and can change which is lowest.", "r²SCAN can give a metal moments that are too large, or that the real one lacks, and can choose the wrong order."], "caution": "Some of these results are doubtful; see the notes after them.", "values": {"sites": {"Rh": {"Vzz_1e21_V_per_m2": -0.13, "asymmetry": 0.0}, "Pt": {"Vzz_1e21_V_per_m2": -1.13, "asymmetry": 0.69, "Vzz_axis": "at right angles to c"}}}, "structure": {"cell": {"a": 6.2, "c": 3.917}, "sites": [["Rh", "2a", 0, 0, 0], ["Pt", "8h", 0.2011, 0.3985, 0]], "relaxed_in": "r²SCAN", "starting_structure": "a calculated one from the Alexandria database"}, "ground_state": {"method": "r²SCAN", "program": "dft", "energy_above_hull_meV_per_atom": 0, "magnetic_order": "ferromagnetic"}, "notes_on_the_results": {"notes": ["By Löwdin's projections in the DFT code, Pt's d orbitals hold 8.92 electrons, and dxy + dx²−y² − (dxz + dyz)/2 − dz² is −0.01, with z along the axis of Vzz. These counts move charge from anions to cations, so they compare only between sites with like neighbours, and to about 0.03 electron. A positive imbalance makes Vzz more positive, but uneven p orbitals, which aren't counted, often outweigh it.", "The gradient at Pt is what is left of large parts that cancel.", "At Rh, a coarser mesh of k-points may change the gradient by up to a quarter, or by 0.04 × 10²¹ V/m² where it is small."]}, "run_times": {"this_property": ["r²SCAN single point with electric field gradients (5 atoms, 5,324 k-points, spin-polarised): 57 s on 16 vCPUs (Intel Xeon).", "r²SCAN single point with electric field gradients on a coarser k-mesh as a check (5 atoms, 2,592 k-points, spin-polarised): 2.1 min on 4 vCPUs (Intel Xeon).", "r²SCAN single point (5 atoms, 1,215 k-points, spin-polarised): 49 s on 4 vCPUs (AMD EPYC).", "Together these used 27 vCPU-minutes."]}}